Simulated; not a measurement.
{"formula": "KCoNp2S4", "space_group": "Cmcm", "property": "refractive index and optical absorption", "method": {"name": "r²SCAN by independent particles, moved to HSE06's gap, without excitons, local fields, phonons or spin–orbit coupling", "program": "dft", "known_error": "We have no test on magnets, and in our tests on 54 other crystals with direct gaps over 1.2 eV, it missed the refractive index measured below the gap by 3% on average."}, "notes": ["In a magnet one shift for all transitions is crude, and those within an ion's own shell, which colour many such crystals, are missing. Its magnetic order, with its orbitals, has less symmetry than the given structure, and so adds to any difference between polarisations. Domains, or warmth, would average that part out. With Np, spin–orbit coupling could lower the edge by anything from almost nothing to about 1.2 eV, and no value from this spectrum is corrected for that. If p, d or f levels of Np form a band edge, spin–orbit coupling mixes them, which can brighten a weak or forbidden transition, though not one that parity forbids, and can shrink the spread between polarisations. r²SCAN misplaces the f levels of Np, so the transitions from or to them are unreliable.", "Spin–orbit coupling, which is left out, splits a partly filled f shell, and may change the gap and this spectrum markedly.", "HSE06 can open a false gap in a magnetic chalcogenide, pnictide or intermetallic compound of V, Cr, Fe, Co or Ni that is really a metal, or make a real gap far too wide: in one of our tests three times the measured one.", "The onsets share the error of HSE06's gap. We have no test on such magnets, and in our tests on four magnetic dioxides of actinides HSE06 missed the measured gap by 0.3 eV on average.", "The remaining notes are on the crystal's structure and ground state.", "A partly filled 5f shell has several states in r²SCAN, and a calculation can end in one that is up to 0.1 eV per atom above the lowest, with another gap and another ranking of the magnetic orders.", "The ground state's moments on neptunium are the spins alone, without the orbital moments that spin–orbit coupling brings. The real moments on neptunium, and their order, may be quite different, or they may vanish.", "r²SCAN puts the filled 5f levels of neptunium too high and the empty ones too low, so the real gap may be much wider than r²SCAN's.", "The ground state's band edges weren't searched for again with spin–orbit coupling, so its gap with that may be too wide. The ground state's two gaps alone don't show whether spin–orbit coupling has inverted the bands.", "With spin–orbit coupling a gap in r²SCAN is usually too narrow, unless the bands are inverted, so it needn't be nearer the real one than the gap without.", "r²SCAN can choose the wrong magnetic order, or give one to a crystal that really has none.", "r²SCAN puts the magnetic metals Cr, Fe and Co too low in energy beside many of their compounds, so this crystal's energy above the hull may be too high."], "caution": "Some of these results are doubtful; see the notes after them.", "structure": {"cell": {"a": 4.007, "b": 13.851, "c": 13.906}, "sites": [["K", "4c", 0, 0.0992, 0.25], ["Co", "4c", 0, 0.826, 0.25], ["Np", "8f", 0, 0.3655, 0.0621], ["S", "4a", 0, 0, 0], ["S", "4c", 0, 0.4241, 0.25], ["S", "8f", 0, 0.2645, 0.6141]], "relaxed_in": "r²SCAN", "starting_structure": "a calculated one from the Alexandria database"}, "values": {"refractive_index_at_long_wavelengths": 2.85, "electronic_permittivity": 8.15, "refractive_index_at_589_nm": 2.63, "refractive_index_at_589_nm_by_polarisation": {"along a": 2.56, "along b": 2.49, "along c": 2.85}, "birefringence_at_long_wavelengths": 0.35, "birefringence_at_589_nm": 0.353, "abbe_number": null, "onset_of_direct_absorption_at_1_per_μm_eV": 1.3, "onset_above_band_gap_eV": 0.1, "onset_of_direct_absorption_at_10_per_μm_eV": 1.48, "direct_absorption_at_589_nm_per_μm": 23, "efficiency_of_an_ideal_solar_cell_0.5_μm_thick_by_direct_absorption_percent": 30.2}, "ground_state": {"method": "r²SCAN", "program": "dft", "energy_above_hull_meV_per_atom": 41, "magnetic_order": "antiferromagnetic"}, "notes_on_the_results": {"notes": ["Every transition is moved up by 0.58 eV, which makes the least direct gap 1.21 eV, as in HSE06. That is also its band gap.", "The transition across r²SCAN's least direct gap is forbidden or nearly so: its Kane energy 2|p|²/m is under 0.01 eV. The first transition at that point whose mean Kane energy is 1 eV or more lies 2.79 eV higher.", "Some polarisation reaches 1 per μm at 1.29 eV, and at 1.44 eV all of them do, a spread of 0.15 eV. By axis, it is first reached at 1.30 eV along a, 1.30 eV along b and 1.37 eV along c.", "Up to 8 eV, the mean ε₂, smoothed by 0.1 eV, has a peak of 6.1 at 1.9 eV.", "Light of 589 nm lies above the direct gap, so the index there is the real part of a complex one, which we haven't tested and which can change fast with the wavelength. The mean index doesn't rise from 656 nm to 486, where it is 3.04 and 2.45, so it has no Abbe number.", "Sunlight (AM1.5G) offers 39.6 mA/cm² above the band gap of 1.21 eV, of which a film 500 nm thick on a mirror, with no reflection at its front, absorbs 36.0. With only the radiative loss of a perfect absorber with that gap, a film's efficiency would be 30.2%.", "The order of its spins splits polarisations that the given structure makes alike, so the spread of the onsets is unsure, and the birefringence may owe something to that order.", "The remaining notes are on the crystal's structure and ground state.", "In its magnetic order, a distortion shifts atoms by up to 0.02 Å, which is averaged out in the structure that is given."]}, "run_times": {"this_property": ["HSE06 single point with band energies, 2 runs (32 atoms, 12 k-points, bands at 6 k-points, spin-polarised): 49 min to 2.2 h each on 32 vCPUs (Intel Xeon).", "PBEsol+U single point, with its SCF unconverged (32 atoms, 4 k-points, spin-polarised): 19 min on 4 vCPUs (Intel Xeon).", "PBEsol+U single point, 2 runs (32 atoms, 4 k-points, spin-polarised): 67 s to 14 min each on 4 vCPUs (Intel Xeon).", "PBEsol+U search for the lowest filling of the orbitals (32 atoms, 4 k-points, spin-polarised, light settings): 12 min on 4 vCPUs (Intel Xeon).", "r²SCAN single point with independent-particle optics, with its SCF unconverged, 3 runs (32 atoms, 120 k-points, spin-polarised): from 12 min (257 empty bands) to 34 min (1 k-point for the optics, 163 empty bands) on 16 vCPUs (Intel Xeon), summing to 62 min.", "r²SCAN single point with independent-particle optics, 2 runs (32 atoms, 120 k-points, spin-polarised): 43 min (1 k-point for the optics, 163 empty bands) and 2.2 h (257 empty bands, k·p interpolation between the k-points) on 32 vCPUs (Intel Xeon).", "Together these used 209 vCPU-hours."]}}